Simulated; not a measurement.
{"formula": "Cs2Cr(NO3)5", "space_group": "P3_221", "property": "band gap", "method": {"name": "HSE06, without phonons or spin–orbit coupling", "program": "dft", "known_error": "In our tests on 44 magnetic insulators of 3d metals, HSE06 missed the measured gap, mostly an edge of absorption, by 0.7 eV on average, and was usually too wide."}, "notes": ["The least direct gap is taken within one spin.", "The nitrate ion also absorbs light near 4.1 eV, by an excitation within the ion, which a band gap leaves out (in water at 303 nm: Holliman et al., 2017, Sci. Rep. 7, 11105).", "Excitations within a partly filled d shell can absorb light far below this gap.", "The remaining notes are on the crystal's structure and ground state.", "r²SCAN+U can choose the wrong magnetic order, or give one to a crystal that really has none."], "caution": "The crystal's structure or ground state is in some doubt; see the notes after the results.", "structure": {"cell": {"a": 11.135, "c": 10.034}, "sites": [["Cs", "3a", 0.2961, 0, "2/3"], ["Cs", "3b", 0.4625, 0, "1/6"], ["Cr", "3a", 0.6914, 0, "2/3"], ["N", "3a", 0.9114, 0, "2/3"], ["N", "6c", 0.0923, 0.7482, 0.057], ["N", "6c", 0.244, 0.6846, 0.4222], ["O", "3a", 0.0192, 0, "2/3"], ["O", "6c", 0.0313, 0.7019, 0.6349], ["O", "6c", 0.0886, 0.8921, 0.3976], ["O", "6c", 0.1101, 0.61, 0.4003], ["O", "6c", 0.1319, 0.771, 0.1821], ["O", "6c", 0.1881, 0.4865, 0.0906], ["O", "6c", 0.1829, 0.8063, 0.9729], ["O", "6c", 0.3053, 0.6208, 0.4399]], "relaxed_in": "r²SCAN+U (U = 1 eV on Cr)", "starting_structure": "a measured one from the Crystallography Open Database"}, "values": {"band_gap_eV": 4.75, "gap_type": "between opposite spins", "valence_top_at": "L", "conduction_bottom_at": "H", "least_direct_gap_eV": 4.78, "least_direct_gap_at": "L", "sizes_of_the_largest_moments_within_atomic_spheres_μB": {"Cr": 2.47}}, "ground_state": {"method": "r²SCAN+U", "program": "dft", "energy_above_hull_meV_per_atom": 0, "band_gap_eV": 3.29, "magnetic_order": "ferromagnetic", "kind_of_order_is_decided_in_this_method": false}, "notes_on_the_results": {"notes": ["The valence top is in the majority spin, and the conduction bottom in the other.", "At their nearest, the two edges' k-points lie 0.19 Å⁻¹ apart.", "The remaining notes are on the crystal's structure and ground state.", "The magnetic order is undecided, since the lowest states are too close to rank with confidence.", "The gap depends on the order: in r²SCAN+U and on the same k-points, another state, with opposed spins and no net moment, has a gap that is 0.06 eV wider."]}, "run_times": {"this_property": ["HSE06 single point with band energies (69 atoms, 9 k-points, bands at 2 k-points, spin-polarised): 5.2 min on 32 vCPUs (Intel Xeon)."]}}